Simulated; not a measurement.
{"formula": "La4AgSiN", "space_group": "Cmcm", "property": "Bader charges", "method": {"name": "r²SCAN, with Bader's analysis of the density", "program": "our DFT code", "known_error": "In our tests on over 100 crystals, our DFT code's and VASP's mean charges of an element differed by 0.01 e in the median, and by about 0.3 e at most, in perchlorates, where our DFT code's match a calculation with all the electrons."}, "notes": ["Sites are numbered by element in the order of the structure's list, and are given only where an element's atoms differ by 0.05 e or more.", "A Bader charge is not an oxidation state: in a salt it's usually smaller, and in an alloy it also counts how the atoms share the space.", "Our own script averages the atoms' charges, and gives any maximum of the density on a bond between two like atoms of a non-metal or metalloid to those atoms.", "Electrons between the atoms, as in an electride, count as an atom's unless the density has a maximum there."], "caution": "The crystal's structure or ground state is in some doubt; see the notes after the results.", "values": {"mean_charges_e": {"La": 1.39, "Ag": -1.74, "Si": -1.99, "N": -1.82}, "charges_of_unlike_sites_e": {"La1": 1.42, "La2": 1.33, "La3": 1.4}, "mean_basin_volumes_Å3": {"La": 25.3, "Ag": 38.6, "Si": 39.6, "N": 15.0}}, "structure": {"cell": {"a": 7.172, "b": 15.147, "c": 7.163}, "sites": [["La", "4c", 0, 0.0747, 0.25], ["La", "4c", 0, 0.4253, 0.25], ["La", "8d", 0.25, 0.25, 0], ["Ag", "4c", 0, 0.6162, 0.25], ["Si", "4c", 0, 0.8738, 0.25], ["N", "4c", 0, 0.2453, 0.25]], "relaxed_in": "r²SCAN", "starting_structure": "a calculated one from the Alexandria database"}, "ground_state": {"method": "r²SCAN", "program": "our DFT code", "energy_above_hull_meV_per_atom": 54, "magnetic_order": "none"}, "notes_on_the_results": {"notes": ["The remaining notes are on the crystal's structure and ground state.", "The ground state's bands, in r²SCAN, touch or overlap only slightly, and that functional can close a real gap."]}, "run_times": {"this_property": ["Our DFT code, r²SCAN single point with Bader charges (14 atoms, 256 k-points): 18 s on 16 vCPUs (AMD EPYC)."]}}